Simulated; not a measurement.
{"formula": "CaAg2Au4Al", "space_group": "R-3m", "property": "Bader charges", "method": {"name": "r²SCAN, with Bader's analysis of the density", "program": "our DFT code", "known_error": "In our tests on over 100 crystals, our DFT code's and VASP's mean charges of an element differed by 0.01 e in the median, and by about 0.3 e at most, in perchlorates, where our DFT code's match a calculation with all the electrons."}, "notes": ["Sites are numbered by element in the order of the structure's list, and are given only where an element's atoms differ by 0.05 e or more.", "A Bader charge is not an oxidation state: in a salt it's usually smaller, and in an alloy it also counts how the atoms share the space.", "Our own script averages the atoms' charges, and gives any maximum of the density on a bond between two like atoms of a non-metal or metalloid to those atoms.", "Electrons between the atoms, as in an electride, count as an atom's unless the density has a maximum there.", "The values leave out spin–orbit coupling."], "structure": {"cell": {"a": 4.722, "c": 22.878}, "sites": [["Ca", "3a", 0, 0, 0], ["Ag", "6c", 0, 0, 0.2582], ["Au", "6c", 0, 0, 0.1354], ["Au", "6c", 0, 0, 0.389], ["Al", "3b", 0, 0, 0.5]], "relaxed_in": "r²SCAN", "starting_structure": "a calculated one from the Alexandria database"}, "values": {"mean_charges_e": {"Ca": 1.42, "Ag": 0.06, "Au": -0.84, "Al": 1.82}, "charges_of_unlike_sites_e": {"Au1": -0.75, "Au2": -0.93}, "mean_basin_volumes_Å3": {"Ca": 12.1, "Ag": 17.4, "Au": 23.2, "Al": 7.5}}, "ground_state": {"method": "r²SCAN", "program": "our DFT code", "energy_above_hull_meV_per_atom": 100, "magnetic_order": "none"}, "run_times": {"this_property": ["Our DFT code, r²SCAN single point with Bader charges (8 atoms, 784 k-points): 58 s on 4 vCPUs (Intel Xeon)."]}}